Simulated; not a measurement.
{"formula": "Sm2Ir3Ge5", "space_group": "Ibam", "property": "Mössbauer parameters", "of": {"nucleus": "193Ir"}, "method": {"name": "r²SCAN", "program": "our DFT code", "known_error": "These runs use's own PAW data, which differ from the ground state's."}, "notes": ["Spin–orbit coupling is left out, which can move the gradients at and beside Ir. In our tests it moved some heavy elements' by next to nothing, and Bi's in Bi₂Se₃ by over half.", "Where the asymmetry is near 1, the signs and Vzz's axis say little.", "The line was fitted to shifts from −2.26 to +0.26 mm/s, so one outside that range may be further off.", "The remaining notes are on the crystal's structure and ground state.", "Sm is calculated as trivalent, with its 4f electrons held in the core, so their moment and levels are left out. Its PAW file is pslibrary's, regenerated with an added f projector that was set by agreement with VASP.", "The ground state's values with spin–orbit coupling are our DFT code's without it, plus the changes that VASP finds in r²SCAN, since our DFT code can't add it with our PAW files that hold 4f electrons in the core."], "structure": {"cell": {"a": 10.188, "b": 11.82, "c": 6.054}, "sites": [["Sm", "8j", 0.2275, 0.3672, 0], ["Ir", "4a", 0, 0, 0.25], ["Ir", "8j", 0.1107, 0.6414, 0], ["Ge", "4b", 0.5, 0, 0.25], ["Ge", "8g", 0, 0.2249, 0.25], ["Ge", "8j", 0.16, 0.0997, 0]], "relaxed_in": "r²SCAN", "starting_structure": "a calculated one from the Materials Project"}, "values": {"sites": {"Ir1": {"isomer_shift_mm_per_s": -0.8, "quadrupole_splitting_mm_per_s": -2.9, "Vzz_1e21_V_per_m2": -16.9, "asymmetry": 0.85, "Vzz_axis": "along a"}, "Ir2": {"isomer_shift_mm_per_s": 0.33, "quadrupole_splitting_mm_per_s": -1.05, "Vzz_1e21_V_per_m2": -6.49, "asymmetry": 0.54, "Vzz_axis": "at 38° to its shortest bond (to Ge)"}}, "mean_isomer_shift_mm_per_s": -0.05}, "ground_state": {"method": "r²SCAN", "program": "our DFT code", "energy_above_hull_meV_per_atom": 0, "magnetic_order_without_4f_moments": "none"}, "notes_on_the_results": {"notes": ["The parameters are for atoms at rest. Velocities are for the γ ray of 73 keV. The splitting has the sign of eQVzz, for the ground level's tabulated quadrupole moment Q of +751 mb (Stone, IAEA, INDC(NDS)-0833, 2021). A site's number counts its element's sites in the structure's order.", "By Löwdin's projections in our DFT code, Ir1's d orbitals hold 8.07 electrons, and dxy + dx²−y² − (dxz + dyz)/2 − dz² is −0.10, with z along the axis of Vzz; Ir2's d orbitals hold 8.10 electrons, and dxy + dx²−y² − (dxz + dyz)/2 − dz² is +0.06, with z along the axis of Vzz. These counts move charge from anions to cations, so they compare only between sites with like neighbours, and to about 0.03 electron. A positive imbalance makes Vzz more positive, but uneven p orbitals, which aren't counted, often outweigh it.", "The isomer shift is against Ir metal, from the density at the nucleus by a straight line that is fitted to the measured shifts of 7 sites. So few sites make the known error itself unsure, and five of them are complex ions, which we calculated in salts of our own choice. Any hyperfine field from the 4f moments of Sm is left out."]}, "run_times": {"this_property": ["Our DFT code, r²SCAN single point with electric field gradients (20 atoms, 540 k-points): 2.5 min on 4 vCPUs (Intel Xeon).", "Our DFT code, r²SCAN single point with electric field gradients on a coarser k-mesh as a check (20 atoms, 288 k-points): 57 s on 4 vCPUs (Intel Xeon).", "Our DFT code, r²SCAN single point (20 atoms, 288 k-points): 33 s on 16 vCPUs (AMD EPYC).", "Together these used 22 vCPU-minutes."]}}